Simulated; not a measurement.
{"formula": "LaCo3Ga2", "space_group": "P6/mmm", "property": "Bader charges", "method": {"name": "r²SCAN, with Bader's analysis of the density", "program": "our DFT code", "known_error": "In our tests on over 100 crystals, our DFT code's and VASP's mean charges of an element differed by 0.01 e in the median, and by about 0.3 e at most, in perchlorates, where our DFT code's match a calculation with all the electrons."}, "notes": ["A Bader charge is not an oxidation state: in a salt it's usually smaller, and in an alloy it also counts how the atoms share the space.", "Our own script averages the atoms' charges, and gives any maximum of the density on a bond between two like atoms of a non-metal or metalloid to those atoms.", "Electrons between the atoms, as in an electride, count as an atom's unless the density has a maximum there.", "The remaining notes are on the crystal's structure and ground state.", "A crystal with this formula and space group has been made, but this one began from another, predicted structure, and needn't have the same arrangement of atoms.", "r²SCAN puts the magnetic metals Cr, Fe and Co too low in energy beside many of their compounds, so one that has been made can seem unstable, most of all where that element is among its competing phases.", "r²SCAN can give a metal moments that are too large, or that the real one lacks, and can choose the wrong order."], "structure": {"cell": {"a": 5.379, "c": 3.786}, "sites": [["La", "1a", 0, 0, 0], ["Co", "3g", 0.5, 0, 0.5], ["Ga", "2c", "1/3", "2/3", 0]], "relaxed_in": "r²SCAN", "starting_structure": "a calculated one from the Alexandria database"}, "values": {"mean_charges_e": {"La": 1.39, "Co": -0.36, "Ga": -0.15}, "mean_basin_volumes_Å3": {"La": 20.9, "Co": 14.9, "Ga": 14.6}}, "ground_state": {"method": "r²SCAN", "program": "our DFT code", "energy_above_hull_meV_per_atom": 176, "magnetic_order": "antiferromagnetic"}, "notes_on_the_results": {"notes": ["The remaining notes are on the crystal's structure and ground state.", "Another structure of this formula, one built by analogy with a form of CeCo₃Ga₂, in space group P-62m, lies 29 meV per atom below the crystal."]}, "run_times": {"this_property": ["Our DFT code, r²SCAN single point with Bader charges (12 atoms, 567 k-points, spin-polarised): 19 s on 16 vCPUs (AMD EPYC)."]}}